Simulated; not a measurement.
{"material": "amorphous Al₅₀Hf₂₅La₂₀Si₅ oxide", "family": "amorphous high-κ oxides", "design": {"base": "Al", "second": "Hf", "second_percent": 25, "third": "La", "third_percent": 20, "fourth": "Si", "fourth_percent": 5, "nitrogen": 0}, "nominal_atomic_percent": {"Al": 18.87, "Hf": 9.43, "La": 7.55, "O": 62.26, "Si": 1.89}, "method": "One cell of this glass, which learned potentials quenched from the melt and DFT then relaxed. One cell's values scatter about the glass's. Springs kept the hot anions from pairing. So fast a quench leaves more disorder than a real glass has, and the composition may really crystallise or unmix. VASP then calculated the cells in r²SCAN+rVV10 at one k-point, without spin. A cell counts as relaxed if no force is over 0.15 eV/Å. A learned potential proposes how the ions follow a strain or a field, and directions in which it slides are pinned. That can leave one cell's modulus a fifth too high. The moduli are Voigt's averages, an upper bound. Neighbours are counted within 1.32 times the cation's usual distance to its three nearest anions, and their means are over the cations. The mean bond length averages each kind of bond's median. The formation energy is from the elements' crystals and molecules, whose runs had their own cutoff and k-meshes, with no correction. The electrons' responses are plain r²SCAN's. The spectrum is of independent electrons on a finer mesh, with the empty bands raised by HSE06's shift. Tauc's line is fitted where α is 30,000 to 200,000 per cm, and no gap is given where it ends well below the cells' lowest transitions. The index is at 633 nm, from ε∞ in a finite field, with that spectrum's dispersion.", "check_against_measurements": {"summary": "Against measurements on dense films and bulk glasses of oxides and oxynitrides, this method's mean error, and its root-mean-square error in a change, were: density 1% low and 5% (45 cases); Young's modulus 18% low and 21% (29 cases); index 1% high and 3% (34 cases); dielectric constant κ 3% low and 37% (76 cases); Tauc gap 13% low and 23% (31 cases, and 1 with no value). Over amorphous materials of all sorts, they were 1% high and 2% for 50 bond lengths, and 1% high and 13% for 53 coordination numbers. No formation energy or thermal conductivity was compared.", "properties": {"density": {"bar": "met", "least_change_taken_as_resolved": "12%"}, "Young's modulus": {"bar": "missed, with an error in a change of 21% (23% among films), against a bar of 11% and 64% for predicting no change", "least_change_taken_as_resolved": "26%"}, "refractive index": {"bar": "missed, with an error in a change of 4.1% among films, against a bar of 3.5% and 19% for predicting no change", "least_change_taken_as_resolved": "7%"}, "dielectric constant κ": {"bar": "missed, with an error in a change of 37% (45% among films), against a bar of 15% and 90% for predicting no change", "least_change_taken_as_resolved": "57%"}, "Tauc gap": {"bar": "missed, with an error in a change of 23%, against a bar of 9% and 39% for predicting no change", "least_change_taken_as_resolved": "26%"}, "mean bond length": {"bar": "missed, with an error in a change of 2.7% among films, against a bar of 2% and 22% for predicting no change", "least_change_taken_as_resolved": "4%"}, "mean coordination number": {"bar": "missed, with an error in a change of 13% (15% among films), against a bar of 10% and 69% for predicting no change", "least_change_taken_as_resolved": "17%"}}}, "atoms_in_the_cell": {"Al": 19, "Hf": 9, "La": 7, "O": 61, "Si": 2}, "density_g_per_cm3": 5.573, "youngs_modulus_gpa": 130.181, "mean_coordination": 5.486, "mean_bond_length_angstrom": 2.073, "formation_energy_ev_per_atom": -3.435, "static_dielectric_constant": 12.7, "refractive_index": 1.859, "tauc_gap_ev": 5.767, "bulk_modulus_gpa": 114.638, "shear_modulus_gpa": 49.66, "electronic_dielectric_constant": 3.38, "hse06_gap_between_levels_at_gamma_ev": 5.47, "failures": [], "structure_from_the_learned_potential": {"cubic_cell_side_angstrom": 10.721, "positions_angstrom": {"Al": [[2.14, 9.478, 5.972], [7.729, 3.533, 4.522], [10.26, 2.979, 8.262], [3.072, 1.275, 5.169], [7.337, 8.09, 9.916], [2.178, 5.7, 4.134], [9.094, 5.516, 8.693], [1.402, 3.14, 6.289], [8.67, 5.627, 2.496], [5.724, 5.285, 5.304], [2.262, 4.908, 8.888], [6.181, 1.297, 6.105], [3.987, 0.279, 7.946], [8.532, 2.097, 2.447], [4.319, 3.246, 7.359], [7.349, 4.166, 7.123], [9.154, 10.714, 9.097], [0.23, 2.697, 3.748], [5.96, 10.301, 9.683]], "Hf": [[5.212, 5.504, 9.274], [0.221, 4.043, 0.557], [9.912, 5.425, 5.78], [10.641, 8.045, 7.977], [0.39, 1.137, 1.165], [5.664, 1.711, 2.993], [10.205, 8.232, 4.156], [3.246, 9.724, 2.525], [1.36, 6.836, 1.532]], "La": [[6.805, 8.789, 2.392], [7.447, 2.767, 10.335], [3.614, 2.015, 0.048], [3.466, 8.277, 9.505], [7.193, 8.496, 6.911], [4.962, 5.21, 1.979], [9.444, 0.604, 5.619]], "O": [[5.476, 4.546, 6.952], [6.116, 7.288, 8.819], [7.294, 2.648, 6.276], [4.373, 2.838, 2.11], [3.723, 3.751, 8.935], [4.894, 1.298, 4.854], [9.687, 9.823, 7.704], [7.308, 4.84, 8.763], [2.738, 10.399, 4.273], [9.458, 2.435, 0.913], [1.363, 7.224, 3.68], [9.508, 6.251, 3.929], [7.144, 1.426, 1.6], [3.463, 8.316, 5.762], [5.065, 1.656, 7.482], [0.079, 2.031, 6.855], [9.626, 7.525, 6.075], [9.095, 1.692, 8.85], [3.897, 5.886, 4.692], [8.65, 7.264, 8.857], [0.288, 7.984, 10.153], [5.935, 8.966, 0.131], [7.625, 9.83, 9.215], [1.485, 2.067, 4.737], [10.632, 6.052, 7.769], [4.962, 10.656, 2.318], [10.168, 5.707, 1.455], [0.47, 9.571, 5.26], [1.711, 8.68, 7.606], [2.169, 0.402, 1.541], [8.485, 8.301, 0.576], [4.527, 8.108, 3.292], [1.622, 5.319, 10.524], [5.17, 9.713, 8.16], [2.47, 5.395, 2.415], [10.04, 1.251, 3.091], [7.637, 5.14, 5.614], [7.187, 10.614, 6.205], [7.577, 1.791, 3.999], [1.145, 4.796, 5.278], [5.866, 7.119, 5.363], [0.907, 3.063, 2.199], [1.104, 2.305, 10.446], [9.17, 4.191, 7.306], [2.639, 8.288, 1.16], [2.831, 0.275, 6.652], [5.955, 4.004, 4.109], [7.148, 6.473, 2.248], [5.655, 4.156, 0.03], [8.553, 9.261, 3.92], [3.157, 2.945, 6.152], [9.733, 4.186, 9.681], [3.357, 6.191, 8.412], [5.746, 1.236, 10.041], [9.655, 3.482, 4.724], [3.282, 0.086, 9.522], [10.673, 8.529, 1.972], [8.212, 3.918, 2.694], [4.495, 6.471, 0.1], [1.201, 3.835, 7.982], [10.036, 10.37, 0.005]], "Si": [[4.371, 7.503, 4.79], [10.033, 8.75, 0.488]]}}, "structure_relaxed_by_dft": {"cubic_cell_side_angstrom": 10.71, "positions_angstrom": {"Al": [[2.132, 9.474, 5.965], [7.727, 3.524, 4.523], [10.259, 2.972, 8.27], [3.069, 1.27, 5.162], [7.329, 8.081, 9.91], [2.171, 5.68, 4.124], [9.09, 5.512, 8.685], [1.4, 3.12, 6.287], [8.658, 5.626, 2.494], [5.723, 5.278, 5.299], [2.249, 4.92, 8.872], [6.172, 1.289, 6.109], [3.981, 0.281, 7.939], [8.53, 2.099, 2.445], [4.307, 3.25, 7.352], [7.345, 4.153, 7.123], [9.147, 10.704, 9.082], [0.24, 2.701, 3.745], [5.964, 10.3, 9.67]], "Hf": [[5.207, 5.496, 9.266], [0.223, 4.043, 0.563], [9.9, 5.411, 5.778], [10.636, 8.036, 7.966], [0.386, 1.136, 1.163], [5.665, 1.718, 2.994], [10.194, 8.217, 4.147], [3.24, 9.719, 2.521], [1.36, 6.832, 1.522]], "La": [[6.788, 8.792, 2.384], [7.446, 2.772, 10.333], [3.611, 2.013, 0.05], [3.483, 8.272, 9.506], [7.211, 8.482, 6.908], [4.956, 5.208, 1.982], [9.436, 0.612, 5.599]], "O": [[5.468, 4.545, 6.949], [6.107, 7.285, 8.814], [7.287, 2.64, 6.269], [4.369, 2.834, 2.109], [3.706, 3.753, 8.926], [4.893, 1.28, 4.852], [9.671, 9.806, 7.69], [7.297, 4.835, 8.757], [2.73, 10.386, 4.272], [9.454, 2.457, 0.919], [1.354, 7.206, 3.672], [9.485, 6.238, 3.934], [7.145, 1.42, 1.598], [3.447, 8.303, 5.753], [5.057, 1.662, 7.478], [0.077, 2.018, 6.86], [9.63, 7.513, 6.075], [9.081, 1.693, 8.85], [3.895, 5.871, 4.676], [8.639, 7.255, 8.843], [0.279, 7.98, 10.136], [5.921, 8.963, 0.124], [7.622, 9.815, 9.21], [1.477, 2.048, 4.737], [10.635, 6.041, 7.768], [4.956, 10.653, 2.318], [10.151, 5.715, 1.453], [0.463, 9.555, 5.252], [1.717, 8.675, 7.6], [2.169, 0.415, 1.543], [8.475, 8.29, 0.579], [4.519, 8.096, 3.284], [1.616, 5.335, 10.509], [5.172, 9.712, 8.149], [2.471, 5.391, 2.404], [10.038, 1.252, 3.074], [7.632, 5.134, 5.616], [7.179, 10.596, 6.192], [7.576, 1.786, 3.996], [1.138, 4.776, 5.267], [5.86, 7.112, 5.359], [0.913, 3.068, 2.198], [1.093, 2.314, 10.428], [9.163, 4.183, 7.305], [2.634, 8.29, 1.148], [2.826, 0.278, 6.65], [5.95, 3.989, 4.111], [7.134, 6.469, 2.231], [5.64, 4.145, 0.031], [8.54, 9.24, 3.903], [3.155, 2.939, 6.14], [9.721, 4.184, 9.677], [3.365, 6.186, 8.393], [5.752, 1.243, 10.029], [9.644, 3.464, 4.722], [3.282, 0.086, 9.519], [10.67, 8.53, 1.97], [8.199, 3.917, 2.695], [4.489, 6.466, 0.104], [1.202, 3.832, 7.969], [10.021, 10.363, 10.709]], "Si": [[4.362, 7.49, 4.784], [10.021, 8.748, 0.489]]}}, "run_times": ["melt and quench on the learned potential PET-MAD-S 1.6 (with VASP's single points, to correct its pressure), 6 runs (98 to 103 atoms): 7,025 to 8,636 s each on 4 vCPUs (AMD EPYC).", "r²SCAN+rVV10 relaxation in VASP, 6 runs (98 to 103 atoms): 303 to 943 s each on 16 vCPUs (AMD EPYC, Intel Xeon).", "r²SCAN response to a field in VASP, 4 runs (98 to 101 atoms): 1,638 to 3,107 s each on 16 vCPUs (AMD EPYC).", "r²SCAN+rVV10 force constants in VASP, 4 runs (98 to 101 atoms): 673 to 964 s each on 16 vCPUs (AMD EPYC).", "r²SCAN+rVV10 elastic constants in VASP, 6 runs (98 to 103 atoms): 1,077 to 3,898 s each on 16 vCPUs (AMD EPYC, Intel Xeon).", "HSE06 levels in VASP, 4 runs (98 to 101 atoms): 144 to 383 s each on 16 vCPUs (AMD EPYC, Intel Xeon).", "r²SCAN optical spectrum in VASP, 4 runs (98 to 101 atoms): 629 to 1,798 s each on 16 vCPUs (AMD EPYC, Intel Xeon)."]}